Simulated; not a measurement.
{"series": "SiH2Cl2* → SiHCl2* + H* on δ-Ni₂Si(100)", "what_changes": "the layer that covers the face", "about": "These values are gathered from the members' own records, and the series may have further members that aren't given here. A pair of members is compared in the methods that have both. The methods disagree on it if two put it in opposite orders, each by more than any stated margin, and it's otherwise too close to tell if one is within that margin. Signs are counted likewise. A percentage is null where the mean size is within the margin. Agreement between methods doesn't show that they're right.", "quantities": [{"quantity": "the top above the free molecule, in eV", "methods_and_checks": ["Plane-wave PAW DFT. rev-vdW-DF2 made the structures and vibrations, from starts that learned potentials proposed, and r²SCAN+rVV10, optB88-vdW and RPBE are single points on those structures. optB88-vdW is close kin to rev-vdW-DF2, so their agreement shows little. RPBE has no dispersion, so it binds large fragments too weakly, to the slab and to each other. A star marks what is adsorbed. Energies are electronic, with no zero-point energy unless they say so. PET-MAD ran with D3 dispersion. A covered cell keeps its whole layer, and no barrier to getting through that is counted. Against 15 barriers of small molecules on Ru, Rh, Ir and NiAl, derived from measurements (three are those of functionals that match molecular beams, one of them RPBE), the mean absolute error was 0.41 eV (46% of the mean size) in rev-vdW-DF2, 0.50 (55%) in r²SCAN+rVV10, 0.35 (39%) in optB88-vdW and 0.16 (18%) in RPBE. On average rev-vdW-DF2 put the 7 from the gas 0.56 eV (77%) too low, the 5 splittings on the surface 0.29 eV (31%) too low and the 3 recombinations 0.28 eV (22%) too high. In rev-vdW-DF2, 29 differences between them of over 0.2 eV (0.87 on average) were 58% off, and 86% had the right sign. So rev-vdW-DF2 missed our pass mark (0.2 eV and 25%, with differences under 50% off and 85% right in sign). RPBE met it. Trends between faces are barely tested. No measured case had a halogen, a precursor or a large ligand, or was on Mo or a silicide. That check is of clean faces. Among spectators only two values were checked, water's binding among O on Ru and CO's barrier to burning among O on Rh (with 0.44 of a layer, against the measured 0.5), and the mean absolute error was 0.18 eV (20% of the mean size) in rev-vdW-DF2, 0.33 (37%) in r²SCAN+rVV10, 0.18 (21%) in optB88-vdW and 0.27 (30%) in RPBE. These are too few for a pass."], "members": [{"member": "none", "rev-vdW-DF2": -1.79, "r²SCAN+rVV10": -2.08, "optB88-vdW": -1.64, "RPBE": -0.94}, {"member": "CH2CHCH2*, 3 in the cell, or 2.9 a nm²", "note": "Its own record lists doubts. ", "rev-vdW-DF2": -1.27, "r²SCAN+rVV10": -1.51, "optB88-vdW": -1.23, "RPBE": 0.01}, {"member": "PF3*, 3 in the cell, or 2.9 a nm²", "note": "Its own record lists doubts. ", "rev-vdW-DF2": -1.45, "r²SCAN+rVV10": -1.63, "optB88-vdW": -1.42, "RPBE": -0.31}, {"member": "CO*, 6 in the cell, or 5.7 a nm²", "note": "Its own record lists doubts. ", "rev-vdW-DF2": -1.25, "r²SCAN+rVV10": -1.55, "optB88-vdW": -1.21, "RPBE": -0.04}, {"member": "Cl*, 6 in the cell, or 5.7 a nm²", "note": "Its own record lists doubts.", "rev-vdW-DF2": -0.94, "r²SCAN+rVV10": -1.23, "optB88-vdW": -0.87, "RPBE": 0.27}, {"member": "Si*, 14 in the cell, or 13.4 a nm²", "note": "Its own record lists doubts.", "rev-vdW-DF2": 0.12, "r²SCAN+rVV10": -0.02, "optB88-vdW": 0.18, "RPBE": 0.92}, {"member": "Ni*, 24 in the cell, or 22.9 a nm²", "note": "The saddle's mode hardly changes the reacting Si–H distance, so it's mainly another motion, such as a turn, a slide or an approach to the slab. Its own record lists doubts.", "rev-vdW-DF2": -0.93, "r²SCAN+rVV10": -1.06, "optB88-vdW": -0.96, "RPBE": 0.07}], "agreement": {"margin": 0.05, "all methods but RPBE": {"on_each_member's_sign": {"agree": 6, "disagree": 0, "too_close_to_tell": 1}, "on_each_pair's_order": {"agree": 19, "disagree": 1, "too_close_to_tell": 1}}, "all methods": {"on_each_member's_sign": {"agree": 2, "disagree": 2, "too_close_to_tell": 3}, "on_each_pair's_order": {"agree": 19, "disagree": 1, "too_close_to_tell": 1}}, "r²SCAN+rVV10 against rev-vdW-DF2": {"on_each_member's_sign": {"agree": 6, "disagree": 0, "too_close_to_tell": 1}, "on_each_pair's_order": {"agree": 19, "disagree": 0, "too_close_to_tell": 2}, "mean_difference": -0.224, "mean_absolute_difference_as_percent_of_the_mean_size": 20.3, "mean_absolute_difference_in_changes_between_members_as_percent_of_their_mean_size": 13.0}, "optB88-vdW against rev-vdW-DF2": {"on_each_member's_sign": {"agree": 7, "disagree": 0}, "on_each_pair's_order": {"agree": 19, "disagree": 0, "too_close_to_tell": 2}, "mean_difference": 0.0514, "mean_absolute_difference_as_percent_of_the_mean_size": 5.4, "mean_absolute_difference_in_changes_between_members_as_percent_of_their_mean_size": 9.0}, "RPBE against rev-vdW-DF2": {"on_each_member's_sign": {"agree": 3, "disagree": 2, "too_close_to_tell": 2}, "on_each_pair's_order": {"agree": 19, "disagree": 0, "too_close_to_tell": 2}, "mean_difference": 1.07, "mean_absolute_difference_as_percent_of_the_mean_size": 96.6, "mean_absolute_difference_in_changes_between_members_as_percent_of_their_mean_size": 33.4}}}]}